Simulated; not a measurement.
{"formula": "Cs2Li4BiAs", "space_group": "Pmm2", "property": "refractive index and optical absorption", "method": {"name": "r²SCAN with spin–orbit coupling, by independent particles, with the shift that would give HSE06's gap without the coupling, and without excitons, local fields or phonons", "program": "dft", "known_error": "In our tests it missed 15 measured gaps of compounds of Tl, Pb or Bi by 0.4 eV on average, mostly too low, and eight refractive indices were 4% too high."}, "notes": ["Each transition is smeared by 0.1 eV, which limits how well an onset is placed.", "The remaining notes are on the crystal's structure and ground state.", "The ground state's two gaps alone don't show whether spin–orbit coupling has inverted the bands.", "Without spin–orbit coupling, the gap in r²SCAN+rVV10 of a compound of Pb, Bi or Po can be far wider than the real one, as it is in PbTe and Bi₂Te₃.", "With spin–orbit coupling a gap in r²SCAN+rVV10 is usually too narrow, unless the bands are inverted, so it needn't be nearer the real one than the gap without."], "caution": "Some of these results are doubtful; see the notes after them.", "values": {"refractive_index_at_long_wavelengths": 2.57, "electronic_permittivity": 6.58, "refractive_index_at_589_nm": 3.03, "refractive_index_at_589_nm_by_polarisation": {"along a": 3.01, "along b": 3.06, "along c": 3.02}, "birefringence_at_long_wavelengths": 0.058, "birefringence_at_589_nm": 0.054, "abbe_number": null, "onset_of_direct_absorption_at_1_per_μm_eV": 1.37, "onset_above_band_gap_eV": 0.6, "onset_of_direct_absorption_at_10_per_μm_eV": 2.23, "direct_absorption_at_589_nm_per_μm": 8.2, "efficiency_of_an_ideal_solar_cell_0.5_μm_thick_by_direct_absorption_percent": 18.8}, "structure": {"cell": {"a": 4.672, "b": 7.29, "c": 6.96}, "sites": [["Cs", "1a", 0, 0, 0], ["Cs", "1d", 0.5, 0.5, 0.194], ["Li", "2g", 0, 0.175, 0.5015], ["Li", "2h", 0.5, 0.2971, 0.6595], ["Bi", "1b", 0, 0.5, 0.7318], ["As", "1c", 0.5, 0, 0.4549]], "relaxed_in": "r²SCAN+rVV10", "starting_structure": "a calculated one from the Open Quantum Materials Database"}, "ground_state": {"method": "r²SCAN+rVV10", "program": "dft", "energy_above_hull_meV_per_atom": 39, "magnetic_order": "none"}, "notes_on_the_results": {"notes": ["Every transition is moved up by 0.13 eV, which without the coupling would make the least direct gap 0.93 eV, as in HSE06. The coupling narrows r²SCAN's least direct gap by 0.16 eV, to 0.65 eV, which the shift makes 0.78 eV. It narrows r²SCAN's band gap by 0.16 eV, and the same change turns the 0.93 eV in HSE06 into 0.78 eV.", "Direct absorption that is under 1 per μm, but can still matter in a thick piece, begins at the least direct gap of 0.78 eV.", "Some polarisation reaches 1 per μm at 0.93 eV, and at 1.42 eV all of them do, a spread of 0.49 eV. By axis, it is first reached at 0.93 eV along a, 1.42 eV along b and 1.35 eV along c. In between, the strongest absorption falls back to 0.89 per μm, at 1.08 eV.", "Up to 8 eV, the mean ε₂, smoothed by 0.1 eV, has a peak of 9.1 at 4.1 eV.", "Light of 589 nm lies above the direct gap, so the index there is the real part of a complex one, which we haven't tested and which can change fast with the wavelength. The mean index rises by 0.2354 from 656 to 486 nm, for an Abbe number of 8.6, which doesn't count, since the crystal absorbs at or near those wavelengths.", "Sunlight (AM1.5G) offers 55.9 mA/cm² above the band gap of 0.78 eV, of which a film 500 nm thick on a mirror, with no reflection at its front, absorbs 41.9. With only the radiative loss of a perfect absorber with that gap, a film's efficiency would be 18.8%.", "Without the coupling, by the same functional and shift, absorption would reach 1 per μm at 1.75 eV, which is 0.82 eV above its band gap of 0.93 eV; at 589 nm the absorption would be 5.9 per μm and the index 3.10; a film's efficiency would be 17.3%.", "The coupling could be strong enough here to have inverted the bands, which this crystal's symmetry wouldn't show. If it has, this isn't an ordinary insulator's spectrum."]}, "run_times": {"this_property": ["r²SCAN single point, 2 runs (8 atoms): 7 s (160 k-points) and 11 s (48 k-points) on 4 vCPUs.", "r²SCAN single point with band energies (8 atoms, 90 k-points, bands at 116 k-points): 8 s on 16 vCPUs (Intel Xeon).", "r²SCAN single point with band energies (8 atoms, 90 k-points, bands at 4 k-points): 15 s on 4 vCPUs (Intel Xeon).", "HSE06 single point (8 atoms, 64 k-points): 21 s on 16 vCPUs (Intel Xeon).", "r²SCAN+SOC single point with band energies (8 atoms, 72 k-points, with a search for the band edges over many further k-points): 17 s on 16 vCPUs (Intel Xeon).", "r²SCAN+SOC ground state and band symmetries (8 atoms, 96 k-points): 51 s on 16 vCPUs (Intel Xeon).", "r²SCAN+SOC single point with independent-particle optics (8 atoms, 160 k-points, 4,320-point k-mesh for the optics, 146 bands): 10 min on 16 vCPUs (Intel Xeon).", "r²SCAN single point with independent-particle optics (8 atoms, 160 k-points, 4,320-point k-mesh for the optics, 73 bands): 1.9 min on 16 vCPUs (Intel Xeon).", "r²SCAN single point with independent-particle optics (8 atoms, 144 k-points, 72-point k-mesh for the optics, 73 bands, k·p interpolation between the k-points): 59 s on 4 vCPUs (Intel Xeon).", "Together these used 3.7 vCPU-hours."]}}